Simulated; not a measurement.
{"formula": "RbLiNbF6", "space_group": "P-31c", "property": "Bader charges", "method": {"name": "r²SCAN, with Bader's analysis of the density", "program": "our DFT code", "known_error": "In our tests on over 100 crystals, our DFT code's and VASP's mean charges of an element differed by 0.01 e in the median, and by about 0.3 e at most, in perchlorates, where our DFT code's match a calculation with all the electrons."}, "notes": ["A Bader charge is not an oxidation state: in a salt it's usually smaller, and in an alloy it also counts how the atoms share the space.", "Our own script averages the atoms' charges, and gives any maximum of the density on a bond between two like atoms of a non-metal or metalloid to those atoms.", "The remaining notes are on the crystal's structure and ground state.", "r²SCAN can choose the wrong magnetic order, or give one to a crystal that really has none."], "caution": "The crystal's structure or ground state is in some doubt; see the notes after the results.", "structure": {"cell": {"a": 5.407, "c": 12.017}, "sites": [["Rb", "2b", 0, 0, 0], ["Li", "2c", "1/3", "2/3", 0.25], ["Nb", "2d", "2/3", "1/3", 0.25], ["F", "12i", 0.0047, 0.3792, 0.6613]], "relaxed_in": "r²SCAN", "starting_structure": "a calculated one from the Alexandria database"}, "values": {"mean_charges_e": {"Rb": 0.94, "Li": 0.92, "Nb": 2.71, "F": -0.76}, "mean_basin_volumes_Å3": {"Rb": 27.1, "Li": 2.9, "Nb": 10.7, "F": 16.6}}, "ground_state": {"method": "r²SCAN", "program": "our DFT code", "energy_above_hull_meV_per_atom": 43, "magnetic_order": "ferromagnetic", "kind_of_order_is_decided_in_this_method": false}, "notes_on_the_results": {"notes": ["The basins leave out 8% of the cell, where the density is under 0.001 electrons per bohr³.", "The remaining notes are on the crystal's structure and ground state.", "The magnetic order is undecided, since the lowest states are too close to rank with confidence.", "Without a U, the gap in r²SCAN of a compound with moments on an open d shell can be several times too narrow."]}, "run_times": {"this_property": ["Our DFT code, r²SCAN single point with Bader charges (18 atoms, 147 k-points, spin-polarised): 12 s on 16 vCPUs (Intel Xeon)."]}}